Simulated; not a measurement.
{"formula": "BaGaB4O8(OH)·H2O", "space_group": "P-1", "property": "spin–orbit splittings at the band edges", "method": {"name": "r²SCAN with spin–orbit coupling", "program": "dft", "known_error": "In our tests on 11 semiconductors with no atom heavier than tellurium, r²SCAN's split-off energies were typically 5% under the measured ones (in Carrier and Wei, arXiv:cond-mat/0403409), while its gaps are usually too narrow, and its spin splittings have had only one test against measurement (Sakano et al., arXiv:1205.3005)."}, "notes": ["The bands, and so the gap, were made self-consistent with spin–orbit coupling, with no atom moved.", "The crystal has an inversion, which with time reversal keeps every level twofold, so no band's spins are split.", "Coordinates of k are in the reciprocal axes of the conventional cell.", "The remaining notes are on the crystal's structure and ground state.", "The gap in r²SCAN is typically 20 to 30% too narrow, by our tests."], "structure": {"cell": {"a": 7.093, "b": 7.145, "c": 9.865, "alpha": 106.93, "beta": 91.07, "gamma": 119.22}, "sites": [["Ba", "2i", 0.0791, 0.2935, 0.2065], ["Ga", "2i", 0.3918, 0.9098, 0.1185], ["H", "2i", 0.142, 0.33, 0.5281], ["H", "2i", 0.1519, 0.1062, 0.4703], ["H", "2i", 0.3786, 0.8253, 0.4042], ["B", "2i", 0.0633, 0.2513, 0.8556], ["B", "2i", 0.2996, 0.6002, 0.7942], ["B", "2i", 0.3745, 0.7619, 0.5902], ["B", "2i", 0.4423, 0.3664, 0.8455], ["O", "2i", 0.0895, 0.4311, 0.8207], ["O", "2i", 0.086, 0.1854, 0.4459], ["O", "2i", 0.1179, 0.8904, 0.1025], ["O", "2i", 0.2334, 0.2042, 0.856], ["O", "2i", 0.2477, 0.5944, 0.6471], ["O", "2i", 0.3166, 0.6969, 0.4422], ["O", "2i", 0.3664, 0.8247, 0.8987], ["O", "2i", 0.3789, 0.6434, 0.1197], ["O", "2i", 0.461, 0.028, 0.3281], ["O", "2i", 0.4703, 0.5429, 0.8036]], "relaxed_in": "r²SCAN", "starting_structure": "a measured one from the Crystallography Open Database"}, "values": {"r²SCAN_gap_without_the_coupling_eV": 5.68, "r²SCAN_gap_with_the_coupling_eV": 5.68, "valence_top_at": "near k = (0, 0.04, −0.17)", "conduction_bottom_at": "Γ", "valence_spin_splitting_meV": 0, "valence_spin_splitting_coefficient_α_eV_Å": 0, "conduction_spin_splitting_meV": 0, "conduction_spin_splitting_coefficient_α_eV_Å": 0}, "ground_state": {"method": "r²SCAN", "program": "dft", "energy_above_hull_meV_per_atom": 1, "magnetic_order": "none"}, "notes_on_the_results": {"notes": ["Without the coupling, neither edge is a threefold level that lies clear of the other bands, so no split-off energy is given."]}, "run_times": {"this_property": ["r²SCAN+SOC single point with band energies (38 atoms, 32 k-points, with a search for the band edges over many further k-points): 27 s on 16 vCPUs (AMD EPYC)."]}}